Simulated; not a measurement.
{"formula": "SnO", "space_group": "P4/nmm", "property": "a dopant's or impurity's charge states, levels and formation energy", "of": {"defect": "Mn on Sn's site"}, "series": ["Guests on Sn's site in SnO (P4/nmm)", "Mn on Sn's site in different crystals"], "results": {"r²SCAN+rVV10": {"method": {"name": "r²SCAN+rVV10 supercell at one k-point, searched from several starting structures in PBEsol, corrected for its size, and set against HSE06's band edges, with the energies of the states that are stable or nearly so from a larger supercell of 100 atoms at four k-points", "program": "VASP 6.6.1 for the supercells and the alignment of the band edges, and our DFT code for the host's permittivities, gap in HSE06 and competing phases, with our own scripts for the search, the relaxations and the size correction", "known_error": "As it's run here, against 45 measured levels of 3d metals on a site (19 in Si or Ge), this method was 0.21 eV off on average, or 17% of the gap (101% at worst), and mostly too high, where guessing mid-gap is 24% off. Any that it didn't find in the gap (8) count as at its edge. That missed our pass mark, since it often mistook the change from one guest to another. As it's run here, 30 levels of 3d metals were 0.19 eV from measured ones on average, or 22% of their mean depth, and mostly too high. Any that it didn't find in the gap (1) count as at its edge. For impurities of all sorts it missed our pass mark in Ge, since it lacked over a fifth of the levels and it often mistook the change from one guest to another: 29 levels were 24% of the gap off on average, and mostly too high. The tests of the method as it's run here weren't blind: the calculation, and our rules for which values count, were refined after results on those cases had been seen, though nothing was fitted to them. With earlier builds and no larger supercell, a blind test passed our mark on 28 levels of Ti to Cu, nearly all in tetrahedral semiconductors, whose depths were 0.18 eV from measured ones on average (21% of the mean depth), though both in gaps of over 3.5 eV were 0.8 eV too high. Formation energies were checked only for 8 interstitial 3d metals in Si, and were 0.43 eV (16%) from measured ones on average, and mostly too low.", "formation_energies": "They are VASP's, all raised by 0.01 eV, which is our DFT code's difference from it on single points at a charge of 0, each with its own elements. That is because VASP's PAW files here are lighter."}, "values": {"host_band_gap_in_HSE06_eV": 0.27, "stable_charges": [0], "transition_levels": [], "formation_energy_with_fermi_level_at_valence_band_top_eV": {"+1": 0.94, "0": 0.72}, "formation_energy_with_fermi_level_in_mid_gap_eV": 0.72, "growth_for_these_energies": {"favours_the_defect": "most", "chemical_potentials_from_elements_at_0_K_eV": {"Mn": -1.19, "Sn": 0.0}, "in_equilibrium_with": ["the phases into which the crystal would decompose, in its place", "elemental Sn", "solid SnO₂ from the Materials Project", "solid Mn₃O₄"]}, "unpaired_electrons": {"0": 5}}, "bader_charges": {"method": "Bader's partition of r²SCAN+rVV10's density in our DFT code, on VASP's structures and spins, in units of e. They are usually much smaller than formal charges.", "by_the_cell's_charge": {"0": {"guest": 1.38, "atom_that_it_replaces": 1.33, "nearest_neighbours": [{"element": "O", "count": 4, "mean_charge": -1.35, "in_the_perfect_crystal": -1.33}]}}}, "second_code": {"method": "Our DFT code repeated the stable states in r²SCAN+rVV10 as single points on VASP's structures and spins, with its own PAW files and its own energies of the elements. It then searched each for a lower electronic state, with the spin free and the atoms held. The structures, the band edges, any change in a larger supercell and any hydrogen-like estimate are taken from the first calculation, so those aren't checked.", "formation_energy_from_the_elements_in_mid_gap": {"VASP_eV": -0.48, "dft_eV": -0.47, "difference_as_percent": 2.1}, "search_by_charge": {"0": "It found no state more than 0.05 eV lower."}}}, "HSE06": {"method": {"name": "HSE06 supercell at one k-point, with the atoms relaxed from where r²SCAN+rVV10 left them after a search in PBEsol, and also from where the other hybrid did, and corrected for its size, with r²SCAN+rVV10's changes of energy in a larger supercell of 100 atoms at four k-points", "program": "Our DFT code, after the semilocal runs in VASP 6.6.1, with our own scripts for the search, the relaxations and the size correction", "known_error": "As it's run here, against 45 measured levels of 3d metals on a site (19 in Si or Ge), this method was 0.18 eV off on average, or 16% of the gap (101% at worst), where guessing mid-gap is 24% off. Any that it didn't find in the gap (7) count as at its edge. That missed our pass mark, since it often mistook the change from one guest to another. As it's run here, 30 levels of 3d metals were 0.18 eV from measured ones on average, or 21% of their mean depth. Any that it didn't find in the gap (5) count as at its edge. For impurities of all sorts it missed our pass mark in Ge, since it lacked over a fifth of the levels and it often mistook the change from one guest to another: 30 levels were 24% of the gap off on average, and mostly too high. The tests of the method as it's run here weren't blind: the calculation, and our rules for which values count, were refined after results on those cases had been seen, though nothing was fitted to them."}, "values": {"host_band_gap_eV": 0.33, "stable_charges": [0], "transition_levels": []}}, "DD-RSH-CAM": {"method": {"name": "DD-RSH-CAM supercell at one k-point, with the atoms relaxed from where r²SCAN+rVV10 left them after a search in PBEsol, and corrected for its size, with r²SCAN+rVV10's changes of energy in a larger supercell of 100 atoms at four k-points", "program": "Our DFT code, after the semilocal runs in VASP 6.6.1, with our own scripts for the search, the relaxations and the size correction", "known_error": "As it's run here, against 42 measured levels of 3d metals on a site (19 in Si or Ge), this method was 0.23 eV off on average, or 19% of the gap (89% at worst), where guessing mid-gap is 24% off. Any that it didn't find in the gap (7) count as at its edge. That missed our pass mark, since it often mistook the change from one guest to another. It gave no value for 3 more. As it's run here, 27 levels of 3d metals were 0.44 eV from measured ones on average, or 51% of their mean depth. We count that as a miss. Any that it didn't find in the gap (7) count as at its edge. It gave no value for 3 more, which may be the harder ones. For impurities of all sorts it missed our pass mark in Ge, since it lacked over a fifth of the levels and it often mistook the change from one guest to another: 30 levels were 23% of the gap off on average, and mostly too high. The tests of the method as it's run here weren't blind: the calculation, and our rules for which values count, were refined after results on those cases had been seen, though nothing was fitted to them."}, "values": {"host_band_gap_eV": 0.56, "stable_charges": [0], "transition_levels": []}}}, "formation_energy_from_the_elements_in_mid_gap": {"about": "The guest comes from its element at 0 K, and any atom that it replaces returns to its own, so no compound limits their chemical potentials. The Fermi level is in the middle of HSE06's gap, and each method has its own lowest charge there. The elements have r²SCAN's structures and magnetic orders in each method, but for weak moments and moves worth under 0.05 eV, and any change that r²SCAN found in a larger supercell is added in each. Unless it's noted otherwise, the r²SCAN and rev-vdW-DF2 values are VASP's, shifted by our DFT code's difference from it on single points in r²SCAN. The HSE06 value comes from the same code and supercells as its levels, with no dispersion forces. The rev-vdW-DF2 value comes from single points in VASP on r²SCAN's structures and spins, at each charge within 0.5 eV of the lowest in r²SCAN. HSE06's and rev-vdW-DF2's formation energies haven't been checked against measurements. The charge in mid-gap is 0 in r²SCAN+rVV10, 0 in HSE06, +1 in rev-vdW-DF2. HSE06's value rests on elemental Mn, and a hybrid is poorly suited to a magnetic metal.", "r²SCAN+rVV10": {"program": "VASP, shifted towards our DFT code", "charge": 0, "energy_eV": -0.47}, "HSE06": {"program": "our DFT code", "charge": 0, "energy_eV": -1.36, "by_charge_with_fermi_level_at_valence_band_top_eV": {"0": -1.36}}, "rev-vdW-DF2": {"program": "VASP, shifted towards our DFT code", "charge": 1, "energy_eV": 0.43}, "agreement": {"on_the_sign": "they disagree", "spread_eV": 1.79, "spread_as_percent_of_the_mean_size": 238}}, "explaining_quantities": {"about": "These are for the first supercell, and the charges that came out stable, except those whose energy is only an estimate. Each functional relaxes from the last one's structure, and stops once it's predicted to gain under 8 meV more (16 in r²SCAN, after its first step), so distances may be a few hundredths of an Å off its own minimum, or still the last one's. One k-point can split bonds that should be equal, by as much as 6% for a soft centre in a narrow gap, and so a splitting of that size doesn't show a real distortion. A guest's move off its site may be false too. Orbitals are Kohn–Sham ones at the supercell's one k-point, which misses the band edges, and count from that functional's own valence-band top with no correction for the cell's charge, so they aren't transition levels. The nearest atoms needn't all be bonded.", "host_band_edges_on_r²SCAN+rVV10's_structure_with_the_mean_potentials_aligned": {"r²SCAN+rVV10": {"valence_band_top_eV": 0.0, "conduction_band_bottom_eV": 0.03}, "HSE06": {"valence_band_top_eV": -0.16, "conduction_band_bottom_eV": 0.11}}, "host_static_permittivity_in_r²SCAN_principal_values": [12.6, 22.2, 22.2], "r²SCAN+rVV10": {"moments_and_shares": "within VASP's atomic spheres", "nearest_atoms_of_the_replaced_atom_Å": {"O": [2.22, 2.22, 2.22, 2.22]}, "by_charge": {"0": {"nearest_atoms_Å": {"O": [2.08, 2.08, 2.08, 2.09]}, "guest_off_its_site_Å": 0.35, "largest_move_of_a_host_atom_Å": 0.08, "the_cell's_moment_μB": 5, "moment_on_the_guest_μB": 4.44, "highest_filled_orbital": {"eV": -0.33, "percent_on_the_guest": 2}, "lowest_empty_orbital": {"eV": 0.85, "percent_on_the_guest": 19}}}}, "HSE06": {"moments_and_shares": "Hirshfeld's and Voronoi's, in our DFT code", "nearest_atoms_of_the_replaced_atom_Å": {"O": [2.21, 2.21, 2.21, 2.21]}, "by_charge": {"0": {"nearest_atoms_Å": {"O": [2.09, 2.09, 2.09, 2.1]}, "guest_off_its_site_Å": 0.34, "largest_move_of_a_host_atom_Å": 0.08, "the_cell's_moment_μB": 5, "moment_on_the_guest_μB": 4.62, "highest_filled_orbital": {"eV": -0.39, "percent_on_the_guest": 2}, "lowest_empty_orbital": {"eV": 1.25, "percent_on_the_guest": 13}}}}, "DD-RSH-CAM": {"moments_and_shares": "Hirshfeld's and Voronoi's, in our DFT code", "nearest_atoms_of_the_replaced_atom_Å": {"O": [2.2, 2.2, 2.2, 2.2]}, "by_charge": {"0": {"nearest_atoms_Å": {"O": [2.11, 2.11, 2.12, 2.12]}, "guest_off_its_site_Å": 0.32, "largest_move_of_a_host_atom_Å": 0.08, "the_cell's_moment_μB": 5, "moment_on_the_guest_μB": 4.71, "highest_filled_orbital": {"eV": -0.37, "percent_on_the_guest": 2}, "lowest_empty_orbital": {"eV": 1.44, "percent_on_the_guest": 16}}}}}, "structure": {"host": {"relaxed_in": "r²SCAN+rVV10", "relaxed_by": "our DFT code", "origin_choice": 2, "cell": {"a": 3.795, "c": 4.767}, "sites": [["Sn", "2c", 0.25, 0.25, 0.2403], ["O", "2a", 0.75, 0.25, 0]], "starting_structure": "a measured one from the Crystallography Open Database"}, "defect_in_r²SCAN+rVV10": {"supercell_vectors_Å": [[7.589, -3.795, 4.767], [3.795, 7.589, -4.767], [-3.795, 7.589, 4.767]], "the_16_nearest_atoms_from_the_guest_by_charge_Å": {"0": [["O", 0.01, 1.92, -0.8], ["O", -0.01, -1.92, -0.8], ["O", 1.92, -0.01, -0.8], ["O", -1.94, 0.01, -0.78], ["Sn", 1.89, 1.88, -1.95], ["Sn", 1.89, -1.89, -1.94], ["Sn", -1.92, -1.89, -1.92], ["Sn", -1.9, 1.89, -1.94], ["Sn", 3.78, 0.0, 0.35], ["Sn", -0.01, -3.78, 0.34], ["Sn", 0.01, 3.79, 0.32], ["Sn", -3.81, 0.02, 0.34], ["Sn", 1.85, 1.85, 2.82], ["Sn", 1.85, -1.85, 2.83], ["Sn", -1.88, -1.85, 2.83], ["Sn", -1.89, 1.87, 2.83]]}}}, "notes": {"on all the methods": ["Charges from +3 to −1 were calculated, in a supercell of 48 atoms whose images lie 9.7 Å apart. There, at one mean-value k-point, away from Γ, VASP relaxed 31 defect structures with PBEsol, and then, with r²SCAN+rVV10, the best at each charge that the defect held. A relaxation stops, often at its first step in the second functional, once it is predicted to gain under 4 meV more in the first or 8 meV in the second (16 after its first step), and that gain is counted. One that runs out of steps may have up to 50 meV left. The size correction (after Kumagai and Oba) uses a static permittivity of 13 to 22 by axis. That permittivity may not be converged. Of the structures in PBEsol, 8 began from random distortions, at charges of +1 and 0. Where PBEsol left other forms near the best there, the lowest few were relaxed in r²SCAN+rVV10 too. That stage found no clearly lower state that is counted.", "Only the nearest neighbours are listed, so longer bonds may be left out.", "Every value leaves out spin–orbit coupling.", "The host was relaxed with its symmetry kept. On a coarser k-mesh that both codes took, VASP's gap with the supercell's PAW files differs from our DFT code's in HSE06 by +0.017 eV (+6.2%), and in DD-RSH-CAM by +0.030 eV (+8.4%).", "DD-RSH-CAM's share of exact exchange comes from the electronic permittivity in r²SCAN, and wasn't made self-consistent. Fitted to the screening in the random-phase approximation on r²SCAN's bands, its inverse range is 1.30 Å⁻¹.", "The search can still miss a lower structure. In 91 settled defects of a random sample, twelve further random starting structures at each charge that they held lowered the least energy at some Fermi level by over 0.1 eV in 11, in r²SCAN's first supercell. The median of those falls was 0.4 eV (17% of the gap), and the largest 1.9 eV. Counting unstable charges too, 27 of 424 states fell by over 0.1 eV. This record's values include no such further random structures.", "To scale any error here, 0.1 eV is 37% of this crystal's gap in HSE06. The tests and other runs of ours that the methods' notes cite mostly used earlier builds of the programs."], "on r²SCAN+rVV10": ["Aligned by the mean electrostatic potential, HSE06's valence-band top lies 0.16 eV below r²SCAN+rVV10's, and its conduction-band bottom 0.08 eV above r²SCAN+rVV10's, whose gap is 0.03 eV with the supercell's settings. Since its bands meet or nearly do, r²SCAN+rVV10's edges needn't be the same states as HSE06's, so whatever rests on them is rough. Unless it is said below, a deep level stays put while those edges move, so its depth changes by that edge's shift.", "With r²SCAN+rVV10, VASP also relaxed the states that are stable or nearly so in a larger supercell, of 100 atoms whose images lie 12.3 Å apart, and corrected them likewise. That changed their energies by +0.02 eV at +1 and +0.07 eV at 0. In that cell they and the perfect crystal were last relaxed with four k-points in place of one, which by itself changed their energies by up to 0.02 eV. The results include those changes, while the structures are the first cell's. Any other charge takes the change of the nearest one that was repeated. Counting from the valence-band top, the first cell alone gave no level in the gap.", "The defect is neutral at every Fermi level, with no level in the gap. No positive state was found to be stable in the gap (though the crossing (+1/0) lies only 0.22 eV inside the valence band).", "At a charge of 0, with five unpaired electrons and 96% of the atoms' spin on one Mn, it has 4 O at 2.08 Å, where Sn had 4 O at 2.22 Å, and lies 0.4 Å off the site.", "These energies put the crystal 40 meV per atom above its competing phases of other formulas, so it is taken as level with them, which narrows the chemical potentials' range or fixes them.", "Where Mn has a partly filled d or f shell, its levels are less sure, since r²SCAN misplaces such a shell.", "No formation energy is given at a charge of +3, where the spin that lay lowest in PBEsol had some of its charge in a band, so that the one that was kept may be an excited state.", "O₂ is taken as no richer than at 1000 K and 1 bar, and all else is at 0 K.", "At a charge of −1, where it isn't stable, the last carriers may be the band's own, which only so small a cell holds near the defect.", "The chemical potentials rest on energies at 0 K in r²SCAN+rVV10, by our DFT code, of the elements, the host and any competing phases, each relaxed within its symmetry and searched for lower magnetic states in small cells. Those phases were picked from lists of known and predicted crystals by earlier calculations and learned potentials' estimates, so one may have been missed. Unmeasured cells that seem to be only the host with a little of the guest weren't counted."], "on HSE06": ["Our DFT code then relaxed the perfect cell and six of the defect's structures in HSE06, on the same lattice but without dispersion forces. The perfect cell's atoms moved by up to 0.01 Å, which gained 0.05 eV, and the defect's structures were given the same moves beforehand. The valence-band top and the gap of 0.33 eV are HSE06's by our DFT code for the crystal's own cell, whose atoms were relaxed likewise, but on a k-mesh and with its symmetry kept. That widened the gap by 0.06 eV.", "At each structure's end our DFT code searched for a lower electronic state, with the net spin free. The atoms were held in that search, so it can miss a state that is lower only once they have moved. For the states that count it found none more than 0.03 eV lower.", "At a charge of −1 the defect was also relaxed from the structure and spin that it has in DD-RSH-CAM, which gave the state that counts, whose gain on relaxing is from there.", "With r²SCAN+rVV10, VASP also relaxed the states that are stable or nearly so in a larger supercell, of 100 atoms whose images lie 12.3 Å apart, and corrected them likewise. That changed their energies by +0.02 eV at +1 and +0.07 eV at 0. In that cell they and the perfect crystal were last relaxed with four k-points in place of one, which by itself changed their energies by up to 0.02 eV. HSE06 wasn't run in that cell, and its energies at those charges are given the same changes. Any other charge takes the change of the nearest one that was repeated.", "The defect is neutral at every Fermi level, with no level found in the gap. No positive state was found to be stable in the gap (though the crossing (+1/0) lies only 0.49 eV inside the valence band). No negative state was found to be stable in the gap.", "Counting from the valence-band top, the study from r²SCAN+rVV10's energies, in HSE06's gap of 0.27 eV on r²SCAN's structure, has no level in the gap.", "At a charge of 0, with five unpaired electrons and 92% of the atoms' spin on one Mn, it has 4 O at 2.09 Å, where Sn had 4 O at 2.21 Å, and lies 0.3 Å off the site.", "In HSE06 some of the charge is in a band at a charge of +3, so that state is left out.", "The defect's own relaxation in HSE06 gained 0.01 eV at +1, 0.01 eV at 0 and 0.01 eV at −1.", "Where Mn has a partly filled d or f shell, its levels are less sure, since its starting structures and spins come from semilocal functionals, and a hybrid too can misplace such a shell."], "on DD-RSH-CAM": ["Our DFT code then relaxed the perfect cell and five of the defect's structures in DD-RSH-CAM, on the same lattice but without dispersion forces. The perfect cell's atoms moved by up to 0.03 Å, which gained 0.26 eV, and the defect's structures were given the same moves beforehand. The valence-band top and the gap of 0.56 eV are DD-RSH-CAM's by our DFT code for the crystal's own cell, whose atoms were relaxed likewise, but on a k-mesh and with its symmetry kept. That widened the gap by 0.20 eV. DD-RSH-CAM's share of exact exchange falls from 100% at short range to 13% at long range, which is the inverse of the crystal's electronic permittivity, and is half way between at 0.4 Å.", "At each structure's end our DFT code searched for a lower electronic state, with the net spin free. The atoms were held in that search, so it can miss a state that is lower only once they have moved. At a charge of −1 the state that counts is that search's, with six unpaired electrons, and lies 0.10 eV below the state with four unpaired electrons from which the search began, which is part of its gain on relaxing.", "With r²SCAN+rVV10, VASP also relaxed the states that are stable or nearly so in a larger supercell, of 100 atoms whose images lie 12.3 Å apart, and corrected them likewise. That changed their energies by +0.02 eV at +1 and +0.07 eV at 0. In that cell they and the perfect crystal were last relaxed with four k-points in place of one, which by itself changed their energies by up to 0.02 eV. DD-RSH-CAM wasn't run in that cell, and its energies at those charges are given the same changes. Any other charge takes the change of the nearest one that was repeated.", "The defect is neutral at every Fermi level, with no level found in the gap. No positive state was found to be stable in the gap. No negative state was found to be stable in the gap (though the crossing (0/−1) lies only 0.50 eV inside the conduction band).", "Counting from the valence-band top, the study from r²SCAN+rVV10's energies, in HSE06's gap of 0.3 eV, has no level in the gap.", "At a charge of 0, with five unpaired electrons and 94% of the atoms' spin on one Mn, it has 4 O at 2.11 Å, where Sn had 4 O at 2.20 Å, and lies 0.3 Å off the site.", "In DD-RSH-CAM some of the charge is in a band at a charge of +3, so that state is left out.", "The defect's own relaxation in DD-RSH-CAM gained 0.01 eV at +1, 0.03 eV at 0 and 0.11 eV at −1.", "Where Mn has a partly filled d or f shell, its levels are less sure, since its starting structures and spins come from semilocal functionals, and a hybrid too can misplace such a shell.", "In our tests on oxides of Zn, Cd or main-group metals, DD-RSH-CAM's gap was usually wider than the measured one, in nine of them by 0.7 eV on average. So this gap may be too wide, and levels may lie nearer one edge or both than is given."]}, "run_times": ["HSE06 single point, with a search for lower states, in our DFT code (48 atoms): 15 s on one H200.", "HSE06 relaxation, with a search for lower states, in our DFT code (48 atoms): 11 s on one H100.", "HSE06 band edges of the host in our DFT code (4 atoms): 5 s on 16 vCPUs (AMD EPYC).", "HSE06 relaxation of the host's own cell in our DFT code (4 atoms): 30 s on 8 vCPUs (Intel Xeon).", "HSE06 band edges of the host in our DFT code (4 atoms): 15 s on 8 vCPUs (AMD EPYC).", "HSE06 relaxation, with a search for lower states, in our DFT code, 6 runs (48 atoms): 339 to 2,220 s each on 8 vCPUs (AMD EPYC, Intel Xeon).", "DD-RSH-CAM single point, with a search for lower states, in our DFT code (48 atoms): 27 s on one H200.", "DD-RSH-CAM relaxation, with a search for lower states, in our DFT code (48 atoms): 12 s on one H200.", "DD-RSH-CAM band edges of the host in our DFT code (4 atoms): 12 s on 16 vCPUs (AMD EPYC).", "DD-RSH-CAM relaxation of the host's own cell in our DFT code (4 atoms): 20 s on 8 vCPUs (AMD EPYC).", "DD-RSH-CAM band edges of the host in our DFT code (4 atoms): 45 s on 8 vCPUs (Intel Xeon).", "DD-RSH-CAM relaxation, with a search for lower states, in our DFT code, 5 runs (48 atoms): 885 to 2,112 s each on 8 vCPUs (AMD EPYC, Intel Xeon).", "HSE06 single point of a reference in our DFT code, 2 runs (2 to 29 atoms): 22 to 1,838 s each on 8 vCPUs (AMD EPYC).", "r²SCAN+rVV10 single point, with a search for lower states, in our DFT code, 2 runs (48 atoms): 29 to 92 s each on 8 vCPUs (AMD EPYC, Intel Xeon).", "r²SCAN+rVV10 single point of a reference in our DFT code, 2 runs (2 to 29 atoms): 4 to 401 s each on 8 vCPUs (Intel Xeon)."]}